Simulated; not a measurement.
{"formula": "Fr2KV3F12", "space_group": "R-3", "property": "magnetic ground state among collinear orders", "method": {"name": "r²SCAN+U (U = 1 eV on V)", "program": "dft", "known_error": "On oxides and halides with a U in our tests, it told rightly whether a magnet has a net moment or is an antiferromagnet in 158 of 184, missed measured ordered moments by 0.3 μB on average, and gave an order to 10 of 11 that really have none."}, "notes": ["The moments are spins alone, and a site's is that within a sphere whose radius is about 0.4 of its atom's shortest bond.", "The values with spin–orbit coupling rest on a further run, with no atom moved and the spins started along c. All the others leave it out.", "Nearly all the compounds of Fr from which the hull is built are copies of like elements' compounds, so a missing competing phase is likelier than usual.", "In our tests on five chlorides and bromides, the gap in r²SCAN with a U was up to 1.5 eV too narrow. We have tested no fluoride, whose gap may be several eV too narrow.", "With a U, an order of the d orbitals can distort a crystal far more than it really does."], "caution": "Some of these results are doubtful; see the notes after them.", "values": {"magnetic_order": "ferromagnetic", "kind_of_order_is_decided_in_this_method": false, "net_moment_μB_per_formula_unit": 6.0, "magnetisation_T": 0.22, "site_moments_μB": {"V": 1.51}, "with_spin_orbit": {"sizes_of_spin_moments_μB": {"V": 1.51}, "net_spin_moment_μB_per_formula_unit": 6.0}, "without_it_on_the_same_k_points": {"sizes_of_spin_moments_μB": {"V": 1.51}, "net_spin_moment_μB_per_formula_unit": 6.0}, "list_of_orders": [{"order": "parallel spins", "energy_meV_per_magnetic_atom": 0}, {"order": "spins opposed in none of the V–V pairs at 3.77 Å and all at 6.69 Å", "energy_meV_per_magnetic_atom": 0.1}, {"order": "spins opposed in 1/3 of the V–V pairs at 3.77 Å and 1/3 at 6.69 Å", "energy_meV_per_magnetic_atom": 2.3}, {"order": "spins opposed in 1/3 of the V–V pairs at 3.77 Å and 1/6 at 6.69 Å", "energy_meV_per_magnetic_atom": 2.4}]}, "structure": {"cell": {"a": 7.539, "c": 18.967}, "sites": [["Fr", "6c", 0, 0, 0.3852], ["K", "3a", 0, 0, 0], ["V", "9d", 0.5, 0, 0.5], ["F", "18f", 0.02, 0.5084, 0.401], ["F", "18f", 0.0789, 0.5443, 0.8266]], "relaxed_in": "r²SCAN+U (U = 1 eV on V)", "starting_structure": "a guess, made by putting other elements into another crystal's structure, with its cell estimated from like compounds, by learned potentials and a fit to DFT's volumes"}, "ground_state": {"method": "r²SCAN+U", "program": "dft", "energy_above_hull_meV_per_atom": 0}, "notes_on_the_results": {"notes": ["By their coarse meshes of k-points, the list's energies can be several meV off.", "The crystal's structure is within 0.1 Å of space group R-3m.", "The crystal's relaxation began in space group R-3m with 18 atoms in the primitive cell, and didn't keep that symmetry.", "The magnetic order is undecided, since the lowest states are too close to rank with confidence. One of them has opposed spins and no net moment, and the values are for another. The pairs that F bridges at over 140° are V–F–V at 3.77 Å (145°).", "This is the lowest state found from nine collinear starts. The list's distances and energies, per V, are from rougher runs with fewer k-points, on the structure relaxed from parallel spins. With the full k-points, and relaxed only where that promised a gain, the best other state lies within 0.1 meV per V of it. The list leaves out further states, from +4.4 up.", "The electrons with a U may settle in several states, and this is the lowest that a search found in this cell. The orbitals with a U have less symmetry than the starting structure, and the atoms were free to follow."]}}